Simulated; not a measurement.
{"defect": "a dangling bond on Si, backed by two Si and one O", "passivant": "S", "place": "0.8 Å into the Si₀.₇₅Ge₀.₂₅ from interface 2, strained Si₀.₇₅Ge₀.₂₅(001) under SiO₂", "stack": "SiO₂ on strained Si₀.₇₅Ge₀.₂₅(001)", "series": ["one dangling bond's passivants (at H111, a dangling bond on Si, backed by two Si and one O) in a stack of SiO₂ on strained Si₀.₇₅Ge₀.₂₅(001), by the passivant", "S on the dangling bonds in a stack of SiO₂ on strained Si₀.₇₅Ge₀.₂₅(001)"], "model": "The clean cell has 208 atoms and is 10.9 × 10.9 Å in the plane. It repeats 18 Å of Si₀.₇₅Ge₀.₂₅ and 12 Å of amorphous SiO₂, with no vacuum. In the plane the Si₀.₇₅Ge₀.₂₅ has r²SCAN's lattice constant of Si (a = 5.444 Å). The alloy is ordered, but its atoms that bond to the film's anions are all Si, and so are those that bear H. Its band edges are those of a 16-atom cell of another order, which in r²SCAN lay within 0.06 eV (about 10% of the gap) of the mean of six random 64-atom ones. The film is one small, fully bonded network of about 2.2 g/cm³, which stands in for the glass. The channel's atoms with one, two and three bonds to O number 2, 5 and 2 at interface 1, and 2, 5 and 0 at interface 2. The cell has the bonds of a model of SiO₂ on Si(001). That is one of 48 networks that were annealed by switching bonds under a model of springs, with six H atoms on chosen sorts of site. The learned potential PET-MAD relaxed the lowest, and r²SCAN chose among eight for a low energy, a clean gap, a small field in the channel and a usual density. The cell was aged until 47 anneals and pushes with PET-MAD proposed nothing that r²SCAN put 0.01 eV lower. r²SCAN then relaxed its atoms and its period. A real interface has many local structures, and this is only one. The disorder of so small a cell leaves a built-in field of about 0.5 V/nm in the film, in HSE06, which shifts its levels with depth. The alloy's order has two planes of pure Si and two of half Ge in turn, which a trend with depth will follow. The three planes beside interface 2 have no Ge.", "method": "Plane-wave PAW DFT in our DFT code, with waves that fade out about a cutoff of 510 eV and end at 561, the one k-point (¼, ¼, ¼) and 0.01 eV of Gaussian smearing. The meta-GGA r²SCAN and the screened hybrid HSE06 each relaxed all the atoms, at a fixed lattice. The learned potential PET-MAD, which knows no charge, relaxed 11 starts of the bare defect and 88 with the passivant, and proposed their forms. Rough neutral single points, and then the relaxed states' orbitals, suggested which charges could be stable with the Fermi level between about -1.6 and 2.5 eV on HSE06's scale below. No charge past ±4 was tried, nor past ±2 in a cell that differs from the clean one only by an O atom or an added H. r²SCAN relaxed the likeliest forms, and any that were built by rule, with the charge +1, 0 or −1 when bare and +1, 0 or −1 with the passivant. In each charge that the passivated one held, it also relaxed any new form among the lowest two that another learned potential found from those forms and 32 or more distortions. For the passivated defect that search had two rounds, whose starts and forms are counted together, repeats included. The second had more and other distortions, and handed up to twice as many forms to r²SCAN. HSE06 relaxed the lowest of them, and further starts. Each charge's lowest state was then solved again with a free spin and a search for lower electronic states. A charge counts only if it stays at the defect, and its periodic images are removed by this study's own solution of Komsa and Pasquarello's model for layered dielectrics. The single points are only of the charges that HSE06 holds. So small a cell can't show a shallow level. A layer's band edges are calculated apart, in the same functional on a k-mesh, and lined up by the potential at its inner atoms. They are the bulk material's, and lack a thin layer's confinement, though a monolayer's are those of the lone sheet. A crystal's have r²SCAN's shift from spin–orbit coupling, which nothing else has, and a glass's lie in the tails of its bands. No energy has vibrations or temperature.", "known_errors": "Against 10 measured activation energies of H₂'s reaction with dangling bonds and of the H's loss, with zero-point terms, HSE06 was 0.35 eV off on average (16% of their size). That missed our marks, but beat predicting no change between like cases. The others' mean misses were: HISS 0.36 eV (17%), r²SCAN 0.39 eV (18%). At the Si and Ge of a channel, its barriers counted from H₂ in the gas were on average 0.33 eV too low (21%), and its energies to free an H atom 0.48 eV too high (18%). Some of the measured barriers count from H₂ dissolved in the oxide, which could move that first error by 0.1 eV (6%) either way. Those are all in Si, SiGe, SiC or SiO₂, and no other material's, passivant's or step's energy was checked. r²SCAN's anharmonic X–H stretches were on average 2.6% from 12 measured ones, some of them on free surfaces. That failed our check, as it did no better between like cases than predicting no change. Against 10 measured levels of dangling bonds at Si and SiC under SiO₂, HSE06 was 0.58 eV off on average (28% of the gap). That failed our check, as it did no better between like cases than predicting no change. On Si its +1/0 levels were on average 0.31 eV too low (28%), and its 0/−1 levels 0.13 eV too high (12%). On SiC those of a C adatom over a second-layer C, which may not be the measured centre, were 2.01 eV too high (62%). Against 46 measured levels of main-group defects in bulk crystals, placed in the middle of such stacks' channels, HSE06 gave a value for 43, and was 0.13 eV off on average (7% of the gap). That missed our marks, but beat predicting no change between like cases. Against 24 measured levels of transition metals placed likewise, HSE06 was 0.18 eV off on average (13% of the gap). That passed our check. Against 9 measured levels in insulators, which are less surely assigned, HSE06 gave a value for 7, and was 0.54 eV off on average (8% of the insulator's calculated gap), mostly too low. That missed our marks, but beat predicting no change between like cases. Against 36 measured valence offsets at insulators, HSE06 was 0.73 eV off on average (36% of their size), mostly too low. That missed our marks, but beat predicting no change between like cases. HSE06's isotropic hyperfine couplings were a median of 22% from 9 measured ones. That missed our marks, but beat predicting no change between like cases. A 4×4 k-mesh moved r²SCAN's formation energies of seven defects by up to 0.03 eV (about 1%) in a stack on Si that is 12 Å wide, and a Si vacancy's by 0.18 eV (about 5%) in one of 11 Å. The search for forms had one round unless the method says two, and it can miss a lower one, above all in a glass. After one round, a harder search put some charge over 0.1 eV lower in r²SCAN in 18 of 70 random defects, by 0.55 eV on average (19% of those formation energies) and up to 1.3. After two, a third round did so in 8 of 50 others, by 0.47 eV on average (23% of those formation energies) and up to 1.0. A state with fewer than two unpaired electrons had our DFT code's light search for lower electronic states, and its standard one lowered none of 180 such states. In 139 defects, VASP's r²SCAN levels on the same structures differed by 0.02 eV on average (0.8% of the first layer's HSE06 gap). In 73 cases drawn at random, a wider search from another seed found a passivated form over 0.1 eV lower in r²SCAN for 21, by up to 3.44 eV (74% of its binding energy). In 69 cases, VASP's r²SCAN binding energy on the same structures differed by 0.03 eV on average (0.5%).", "notes": ["The stack was built round an H atom at this site, so a larger passivant may have less room than one that was there as the insulator grew.", "In each charge the search preferred forms in which the passivant stays as a cap on that atom. One with other bonds can be lower.", "In HSE06 the passivant isn't only a cap, as it also bonds to other atoms: in charge +1, Si2 and Si12; in charge 0 and −1, Si2. Such a charge's energies aren't those of one bond.", "Bare: At a level outside the gap of Si₀.₇₅Ge₀.₂₅, one of the two charges would in time give its carrier to those bands. It stays at the defect here, since this thin cell's gap is wider or its own atoms hold it."], "conventions": "Edges, levels and orbitals count from each functional's own valence edge of Si₀.₇₅Ge₀.₂₅, where that layer comes nearest to the bare defect. A built-in field makes that edge vary with depth, which moves any energy that changes the charge. A binding energy is what it takes to remove the passivant, and a reaction energy is negative where passivation gives energy off. A solid element has its r²SCAN structure, a dense k-mesh, and no spin unless it's Cr, Mn, Fe, Co or Ni. An energy at an edge or at mid-gap has the Fermi level there in Si₀.₇₅Ge₀.₂₅, and each defect in its lowest held charge. Atoms keep their numbers in the clean stack, added ones follow those, and z runs across the layers. Each near atom is at its periodic image nearest the defect, so a bond may cross the cell's edge. An IAO charge is an atom's charge in our DFT code's intrinsic atomic orbitals.", "band_edges_eV": {"HSE06": {"Si₀.₇₅Ge₀.₂₅": {"valence": 0.0, "conduction": 0.91}, "amorphous SiO₂": {"valence": -4.39, "conduction": 3.08}}, "HISS": {"Si₀.₇₅Ge₀.₂₅": {"valence": 0.0, "conduction": 1.17}, "amorphous SiO₂": {"valence": -4.91, "conduction": 3.64}}, "TASK": {"Si₀.₇₅Ge₀.₂₅": {"valence": 0.0, "conduction": 0.84}, "amorphous SiO₂": {"valence": -4.13, "conduction": 4.37}}, "r²SCAN": {"Si₀.₇₅Ge₀.₂₅": {"valence": 0.0, "conduction": 0.57}, "amorphous SiO₂": {"valence": -3.77, "conduction": 2.59}}, "G₀W₀ from HSE06, in the bulk crystal, on HSE06's scale, with no like correction to the defect's levels": {"known_error": "G₀W₀'s edges aren't shown to be better than the hybrids'. It has no vertex terms or vibrations, its gap of Si is 1.41 eV, or 26% over the 1.12 measured at room temperature, and a start from r²SCAN made seven crystals' gaps 6 to 15% narrower.", "Si₀.₇₅Ge₀.₂₅": {"valence": -0.55, "conduction": 0.63}}}, "binding_energy_eV": {"against a free S atom": {"with both in charge +1": {"HSE06": 3.1, "HISS": 3.02, "r²SCAN": 3.34}, "with both in charge 0": {"HSE06": 2.97, "HISS": 2.83, "r²SCAN": 3.22}, "with both in charge −1": {"HSE06": 3.69, "HISS": 3.72, "r²SCAN": 3.95}, "at the valence edge": {"HSE06": 3.1, "HISS": 3.02, "r²SCAN": 3.34}, "at mid-gap": {"HSE06": 3.09, "HISS": 2.86, "r²SCAN": 3.34}, "at the conduction edge": {"HSE06": 3.55, "HISS": 3.44, "r²SCAN": 3.63}}}, "reaction_energy_at_mid-gap_eV": {"exchanging atoms with orthorhombic S₈": {"HSE06": -0.25, "HISS": -0.16, "r²SCAN": -0.39}, "from H₂S, giving off H₂": {"HSE06": 0.18, "HISS": 0.33, "r²SCAN": -0.11}}, "effect on the gap of Si₀.₇₅Ge₀.₂₅": {"bare, it has a deep level in the gap; with the passivant, it has a deep level in the gap": ["HSE06", "HISS", "TASK", "r²SCAN"]}, "lowest_held_charges_as_the_Fermi_level_rises_through_that_gap": {"bare": {"HSE06": ["+1", "0"], "HISS": ["+1", "0"], "TASK": ["+1", "0"], "r²SCAN": ["+1", "0"]}, "passivated": {"HSE06": ["+1", "−1"], "HISS": ["+1", "−1"], "TASK": ["+1", "−1"], "r²SCAN": ["+1", "−1"]}}, "charge_transition_levels_eV": {"bare": {"+1/0": {"HSE06": 0.31, "HISS": 0.42, "TASK": 0.11, "r²SCAN": 0.06}, "0/−1": {"HSE06": 1.05, "HISS": 1.46, "TASK": 1.04, "r²SCAN": 0.9}}, "passivated": {"+1/0, which are never the lowest together in HSE06": {"HSE06": 0.45, "HISS": 0.61, "TASK": 0.31, "r²SCAN": 0.19}, "+1/−1": {"HSE06": 0.39, "HISS": 0.59, "TASK": 0.24, "r²SCAN": 0.17}, "0/−1, which are never the lowest together in HSE06": {"HSE06": 0.33, "HISS": 0.57, "TASK": 0.18, "r²SCAN": 0.16}}}, "agreement_of_the_functionals": {"spread_of_the_binding_energy_at_mid-gap": "0.48 eV, or 16% of HSE06's binding energy", "all_give_the_reaction_with_the_elements_one_sign": true}, "bare_at_mid-gap_in_HSE06": [{"charge": "0", "net_spin_moment_mu_B": 1, "atoms": [{"atom": "Si1", "bonds_angstrom": {"O154": 1.634, "Si10": 2.321, "Si9": 2.327}, "bond_angles_degrees": [109.9, 110.3, 117.2], "iao_charge": 0.55, "iao_charge_in_the_clean_stack": 0.69}], "largest_move_of_a_host_atom_angstrom": {"within 5 Å": 0.39, "beyond": 0.07}, "hirshfeld_spins": {"Si1": 0.53}, "hyperfine_couplings_MHz": [{"atom": "Si1", "isotope": "Si-29", "isotropic": -474.5, "principal_values": [-604.9, -411.6, -407.0]}, {"atom": "Si22", "isotope": "Si-29", "isotropic": -43.3, "principal_values": [-53.4, -39.0, -37.5]}, {"atom": "O187", "isotope": "O-17", "isotropic": -42.9, "principal_values": [-51.1, -38.8, -38.7]}, {"atom": "Si9", "isotope": "Si-29", "isotropic": -32.5, "principal_values": [-42.6, -29.0, -25.9]}], "localised_orbitals": [{"eV": -0.06, "spin": "up", "filling": 1.0, "share_on_the_near_atoms": 0.81, "largest_shares": {"Si1": 0.41, "Si9": 0.08, "Si10": 0.07, "O154": 0.06}}], "included_correction_for_periodic_images_eV": 0.0}], "passivated_in_HSE06": [{"charge": "+1", "net_spin_moment_mu_B": 0, "atoms": [{"atom": "S209", "bonds_angstrom": {"Si2": 2.131, "Si12": 2.251, "Si1": 2.539}, "bond_angles_degrees": [99.9, 109.5, 124.3], "iao_charge": -0.27}, {"atom": "Si1", "bonds_angstrom": {"O154": 1.621, "Si9": 2.32, "Si10": 2.339, "S209": 2.539}, "bond_angles_degrees": [84.8, 108.7, 112.0, 113.7, 117.3, 118.6], "iao_charge": 0.8, "iao_charge_in_the_clean_stack": 0.69}, {"atom": "Si2", "bonds_angstrom": {"O187": 1.626, "O175": 1.632, "S209": 2.131, "Si13": 2.282}, "bond_angles_degrees": [92.9, 102.9, 109.9, 111.4, 116.6, 119.4], "iao_charge": 1.17, "iao_charge_in_the_clean_stack": 1.05}, {"atom": "Si12", "bonds_angstrom": {"S209": 2.251, "Si17": 2.34, "Si3": 2.374, "Si20": 2.434}, "bond_angles_degrees": [89.6, 97.7, 101.8, 110.2, 128.3, 132.5], "iao_charge": 0.09, "iao_charge_in_the_clean_stack": -0.17}], "new_bonds_angstrom": {"Si1–S209": 2.54, "Si2–S209": 2.13, "Si12–S209": 2.25}, "broken_bonds_angstrom": {"Si2–Si12": 3.35}, "largest_move_of_a_host_atom_angstrom": {"within 5 Å": 0.91, "beyond": 0.31}, "localised_orbitals": [{"eV": 0.79, "spin": "both", "filling": 0.0, "share_on_the_near_atoms": 0.52, "largest_shares": {"Si12": 0.14, "Si1": 0.12, "S209": 0.09, "Si28": 0.05}}], "included_correction_for_periodic_images_eV": 0.02}, {"charge": "0", "net_spin_moment_mu_B": 1, "atoms": [{"atom": "S209", "bonds_angstrom": {"Si2": 2.143, "Si1": 2.216}, "bond_angles_degrees": [113.3], "iao_charge": -0.35}, {"atom": "Si1", "bonds_angstrom": {"O154": 1.632, "S209": 2.216, "Si9": 2.336, "Si10": 2.342}, "bond_angles_degrees": [84.4, 106.7, 112.5, 116.0, 116.9, 119.5], "iao_charge": 0.75, "iao_charge_in_the_clean_stack": 0.69}, {"atom": "Si12", "bonds_angstrom": {"Si20": 2.359, "Si17": 2.36, "Si3": 2.368}, "bond_angles_degrees": [103.6, 111.4, 119.6], "iao_charge": -0.11, "iao_charge_in_the_clean_stack": -0.17}, {"atom": "Si2", "bonds_angstrom": {"O187": 1.645, "O175": 1.65, "S209": 2.143, "Si13": 2.312}, "bond_angles_degrees": [93.0, 97.3, 105.9, 115.0, 116.6, 121.7], "iao_charge": 1.12, "iao_charge_in_the_clean_stack": 1.05}], "new_bonds_angstrom": {"Si1–S209": 2.22, "Si2–S209": 2.14}, "broken_bonds_angstrom": {"Si2–Si12": 3.07}, "largest_move_of_a_host_atom_angstrom": {"within 5 Å": 0.96, "beyond": 0.3}, "hirshfeld_spins": {"Si12": 0.39, "S209": 0.1, "Si2": 0.07, "Si20": 0.06}, "hyperfine_couplings_MHz": [{"atom": "Si12", "isotope": "Si-29", "isotropic": -255.3, "principal_values": [-359.9, -204.9, -201.2]}, {"atom": "S209", "isotope": "S-33", "isotropic": 70.0, "principal_values": [63.4, 64.4, 82.1]}, {"atom": "Si1", "isotope": "Si-29", "isotropic": -72.3, "principal_values": [-80.2, -68.8, -68.0]}, {"atom": "Si28", "isotope": "Si-29", "isotropic": -47.3, "principal_values": [-58.6, -42.5, -41.0]}], "localised_orbitals": [{"eV": 1.0, "spin": "down", "filling": 0.0, "share_on_the_near_atoms": 0.56, "largest_shares": {"Si12": 0.28, "S209": 0.07, "Si20": 0.06, "Si28": 0.05}}], "included_correction_for_periodic_images_eV": 0.0}, {"charge": "−1", "net_spin_moment_mu_B": 0, "atoms": [{"atom": "S209", "bonds_angstrom": {"Si1": 2.124, "Si2": 2.252}, "bond_angles_degrees": [118.4], "iao_charge": -0.45}, {"atom": "Si1", "bonds_angstrom": {"O154": 1.636, "S209": 2.124, "Si9": 2.328, "Si10": 2.337}, "bond_angles_degrees": [82.7, 105.6, 111.8, 115.9, 119.3, 121.1], "iao_charge": 0.74, "iao_charge_in_the_clean_stack": 0.69}], "new_bonds_angstrom": {"Si1–S209": 2.12, "Si2–S209": 2.25}, "largest_move_of_a_host_atom_angstrom": {"within 5 Å": 0.8, "beyond": 0.22}, "included_correction_for_periodic_images_eV": 0.07, "near_atoms_angstrom": {"S209": [0.22, 0.82, -0.38], "Si1": [-0.44, -1.11, 0.21], "Si9": [-1.83, 0.12, 1.62], "O154": [-1.06, -2.05, -0.98], "Si2": [2.39, 1.34, -0.1], "O187": [2.69, 0.04, -1.18], "Si10": [1.01, -2.49, 1.41], "Si17": [-0.34, 1.6, 2.73], "O156": [-2.55, 1.79, -1.05], "Si12": [1.08, 2.91, 1.31], "O178": [0.89, -0.11, -3.28], "Si6": [-3.35, 1.25, 0.25], "Si133": [2.43, -0.05, -2.76], "O207": [-0.75, 2.04, -3.02], "Si139": [-1.8, 2.81, -2.04], "Si129": [-2.07, -2.72, -2.04], "O175": [3.18, 2.52, -1.02], "O160": [-0.98, 3.97, -1.26], "Si3": [-0.14, 4.53, 0.06]}}], "higher_forms_with_the_passivant": {"charge +1": {"r²SCAN": [{"eV_higher": 1.68, "net_spin_moment_mu_B": 0, "new_bonds_angstrom": {"Si1–S209": 2.28, "Si2–S209": 2.26, "O187–S209": 1.65}, "broken_bonds_angstrom": {"Si2–O187": 2.9}}]}, "charge 0": {"HSE06": [{"eV_higher": 0.19, "net_spin_moment_mu_B": 1, "new_bonds_angstrom": {"Si1–S209": 2.05, "Si9–S209": 2.31}}], "r²SCAN": [{"eV_higher": 0.19, "net_spin_moment_mu_B": 1, "new_bonds_angstrom": {"Si1–S209": 2.05, "Si9–S209": 2.32}}]}}, "run_times": ["r²SCAN relaxation in our DFT code, 11 runs (207 to 208 atoms): 37 to 151 s each on 16 vCPUs (AMD EPYC).", "search of the defect's forms with the learned potential PET-MAD, 3 runs (207 to 208 atoms): 125 to 400 s each on 16 vCPUs (AMD EPYC).", "r²SCAN single point with a search for lower states in our DFT code, 4 runs (207 to 208 atoms): 79 to 110 s each on 16 vCPUs (AMD EPYC).", "r²SCAN rough single points on the proposed forms in our DFT code, 7 runs (207 to 208 atoms): 13 to 104 s each on 16 vCPUs (AMD EPYC, AMD EPYC 9755, Intel Xeon 6975P-C, Intel Xeon Platinum 8488C).", "HSE06 relaxation in our DFT code, 4 runs (207 to 208 atoms): 206 to 392 s each on 16 vCPUs (AMD EPYC).", "HSE06 single point with a search for lower states in our DFT code, 4 runs (208 atoms): 29 to 34 s each on one H100.", "HSE06 relaxation in our DFT code (207 atoms): 24 s on one H200.", "HSE06 single point with a search for lower states in our DFT code, 3 runs (207 atoms): 31 to 36 s each on one H200.", "HISS single point with a search for lower states in our DFT code, 4 runs (207 to 208 atoms): 46 to 58 s each on one H200.", "TASK single point with a search for lower states in our DFT code, 4 runs (207 to 208 atoms): 87 to 117 s each on 16 vCPUs (AMD EPYC).", "r²SCAN relaxation in our DFT code, 22 runs (208 atoms): 11 to 26 s each on one H100.", "relaxations with a learned potential, and not DFT, 6 runs (208 atoms): 4 to 17 s each on one shared H100.", "r²SCAN single point with a search for lower states in our DFT code, 3 runs (208 atoms): 11 to 16 s each on one H100.", "HSE06 relaxation in our DFT code, 4 runs (208 atoms): 19 to 24 s each on one H100.", "HISS single point with a search for lower states in our DFT code, 3 runs (208 atoms): 47 to 52 s each on one H100.", "TASK single point with a search for lower states in our DFT code, 3 runs (208 atoms): 11 to 20 s each on one H100."]}